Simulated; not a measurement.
{"film": "Mo", "face": "Mo(110)", "precursor": "MoCl4", "co_reactants": ["B2H6"], "about": "A calculated cycle of thermal atomic layer deposition (ALD), in growth on one face of the film itself, so it says nothing of nucleation on another material. Its values are calculated, and use a measurement only where they say so. The precursor and the process may never have been tried, and volatility wasn't calculated. * marks an adsorbed species, (g) a gas and (s) a solid. Formulas show which atoms are joined, and no multiple bonds.", "caveat": "In rev-vdW-DF2's tests of this slab with Cl, CO and an adatom, a finer k-mesh than the energies' moved an energy of adsorption by up to 0.03 eV (1.5%), a wider cell (where the site was the same) by 0.02 eV (0.8%), and more held layers by 0.02 eV (0.9%), where the percentages are of those energies' mean size.", "series": ["Thermal ALD on Mo(110) with B2H6, in which the metal's precursor changes", "Thermal ALD on Mo(110) from MoCl4, in which the co-reactant changes", "Thermal ALD from MoCl4 and B2H6, in which the film or its face changes"], "conditions": "MoCl4 at 10 Pa for 2 s, then B2H6 at 100 Pa for 10 s, each followed by 5 s in vacuum. Single MoCl4 units are in equilibrium with larger molecules, which are taken to land as such units with no barrier. Single BH3 units are in equilibrium with larger molecules, which are taken to land as such units with no barrier.", "method": {"slab": "The slab was cut from the crystal at rev-vdW-DF2's lattice (a = 3.149 Å), and is 6.7 Å thick, with its lowest 50% of atoms held.", "dft": "Plane-wave PAW DFT in our DFT code. Each adsorbed fragment and each step was calculated alone on a slab about 11 to 14 Å wide. Learned potentials proposed poses and paths, and rev-vdW-DF2 gave the structures and the adsorbates' harmonic vibrations. r²SCAN+rVV10, optB88-vdW and RPBE are single points on those. optB88-vdW is close kin to rev-vdW-DF2, so their agreement shows little. RPBE has no dispersion, and can leave a molecule unbound on those structures, which acts as a false barrier to its landing, so its kinetics means little for bulky precursors.", "network": "The steps were listed by rule: the loss of each ligand, the scissions of small fragments, chosen transfers of H and of ligands, and the ways to volatile products. A step outside that list may be faster. A metal complex or silane that any of our cycles doses is taken only in the pose in which it lands, even where a step makes it on the face. Some have a form that is lower by 0.2 to about 2 eV, so such a step can be far too slow.", "rates": "Harmonic transition-state theory, on the adsorbates' own modes less a saddle's lowest, with those under 50 cm⁻¹ raised to that, and ideal gases with their full entropy. There's no tunnelling, and equivalent paths count once. Diffusion and a molecule's landing in its adsorbed state are assumed to have no barrier. An atom joins or leaves a solid, with no barrier, as a bare adatom. On a flat face a lone one usually lies well above the solid, so the last ligand may leave more easily at a real step or island. A metal atom can also do so with one of the face's O, as at a kink, and in a further run with one halogen. Either can give etching, which may or may not be real. Where DFT's layers of a compound film's own elements, or of Al or Zn, gather into islands, atoms also pass straight between those and the solids, which can speed etching as well as growth, though a step's values are a lone adatom's. Other atoms first have to leave theirs.", "simulation": "Our own mean-field rate equations, with 15 sites a nm² and nothing fitted to measurements, ran from the clean face for up to 100 cycles. Residues can go on building up for thousands, so even a growth that isn't marked as still changing may later fall, or stop. By-products never return, one with a metal, Si or B but no C or H leaves no faster than its vapour pressure in that functional allows (where it isn't also a reactant, and the calculated solids and 100 Pa of O2 can make it up; RPBE's is often many powers of ten above the others', and can give false etching), and the face keeps its structure. In a cycle, residues stay on top and block the face, and a solid that their chemical potentials favour is only noted. The precursor was also run by itself, on the steps that all its cycles on this face share, and once more with its metal's carbides, nitrides, oxides and phosphides free to grow and one atomic layer of the film within reach. Any carbon of its own can also become graphite, with no barrier, in a third such run, and in no other. In those three its own O, and its N except on a nitride, are crowded as its other fragments are. No other solid has a surface of its own, so the model can miss the growth of an oxide that ends a real window. The cycles ended sooner only where they repeated exactly, or were very slow to integrate. Any others are marked as still changing if their deposit varied by over 5% plus 0.005 atoms a nm² in the last 30, unless they swing. A swing's mean can depend on the time steps. Si or B that nothing takes up stays adsorbed, so its dose limits itself by assumption. Bare foreign adatoms that are under 1e-20 a site name no solid, unless the face also holds islands of them, or bare carbon chains.", "crowding": "A fragment's binding weakens as in DFT's layers of it, or of one with the same two or more atoms other than H, and steeply beyond the densest, which a small cell can make too sharp for a large ligand. Any other, and NH3, is raised by the layer's spreading pressure times its van der Waals footprint, and if it's volatile by at most its binding. Any attraction in DFT's layers is left out, unless single atoms gather into islands. A gas with a calculated vapour pressure counts as volatile above 1e-4 Pa, a sharp switch that can itself start or stop the growth. Only this cycle's own layers lend their curves, so another cycle on this face may crowd the same fragment differently. A molecule that may lie on top of the layer takes almost no room, so one that evaporates slowly can pile up past a layer. A metal complex's saddle is raised as its reactants are, and any other by the mean of its two sides. There are no hydrogen bonds between unlike species, so NH3 and H2O are hindered too much. In 5678 of our rev-vdW-DF2 calculations of a fragment or a saddle in a layer of another, made after this rule was chosen, the mean rise was 0.52 eV, and 0.80 eV by this rule, whose mean error was 0.50 eV (77% of the rises' mean size). 40% of those layers were of O, CO, Cl or F, and 75% on pure metals. A full layer can jam, since a step's products need their whole size in it, which can give a false lack of growth. Growth can be very sensitive to those sizes: making one residue 7% smaller cut one cycle's a hundredfold, and giving fragments that differ only in H their own sizes, in place of one, moved some onsets by over 200 K, in several functionals alike. The model also assumes that H crowds only H, that bare metal atoms crowd only each other, that a co-reactant's own O, N, halogen, Si, B, Al or Zn species crowd only each other (but for O beside a halide or oxide precursor), and that all the rest crowd each other. In DFT's layers those groups do crowd each other. The assumption stands in for a real layer's defects and for reactions on top of it, so the groups' amounts can add up to more than a real face holds. One further run has a single group. B with one or two H or halogens and no layer of its own is assumed to be crowded as B is, since by its footprint a full layer of B could never leave."}, "checks_against_measurements": ["This model missed our pass mark against published processes (70% of each outcome right, and temperatures within 50 K, better than guessing their median and 75% in order). So did an earlier version, whose cases guided its changes. It ran at its own doses, on flat faces, and is fitted to no case, but wasn't built blind to any. Growth counted, self-limited or not, at any temperature that the paper tried, unless one foreign solid stayed favoured. The figures are rev-vdW-DF2's. Its new cases are too few for a pass. Of 6 processes that grew the metal, it grew it in 3, but all of those are just old cases with one more dose. In 6 that grew an oxide or a nitride, it grew no metal, but nothing else either. For 7 precursors, its temperatures of decomposition were a mean 219 K from the published ones (42% of the absolute temperature; +162 K with its sign), or 120 K (23%; +40 K) if their carbon can become graphite, against 85 K for guessing their median. Many of the published ones are only upper bounds, and one is disputed. On the old cases, which are no test of the changes, it grew the metal in 19 of the 24 that did (RPBE in 4, and rev-vdW-DF2 in 2 if every adsorbate crowds every other), and wrongly in 3 of the 11 that didn't. It was off by 78 K (16%; +58 K) in 18 lowest reported temperatures of growth, against 47 K for guessing, and by 267 K (50%; +255 K) in 8 of decomposition, or 126 K (24%; +37 K) with graphite, against 86 K. Temperatures outside 50 to 650 °C count as those ends, and without graphite 9 of the 15 precursors didn't decompose below 650 °C. Most of the processes that grew the metal burn the ligands of Ru, Rh or Ir, and none confirms the model's growth from a chloride, or of a silicide or an aluminide.", "Against the tabulated enthalpies of 26 whole reactions of 12 precursors (halides, carbonyls and RuO₄), for each molecule of precursor, the mean absolute error was 1.57 eV (47% of the mean size) in rev-vdW-DF2, 1.59 (47%) in r²SCAN+rVV10, 1.94 (57%) in optB88-vdW and 1.76 (52%) in RPBE. Every one was too far uphill in every method, so the methods' spread doesn't show this error. VASP repeated three of them in all but RPBE, and was a further 0.05 to 0.36 eV uphill (2% to 13% of the error). In rev-vdW-DF2, 93 differences between them of over 0.3 eV (5.1 on average) were 15% off, and 95% had the right sign. So rev-vdW-DF2 missed our pass mark (0.5 eV and 15%). For 3 that burn two precursors' ligands, the mean absolute error was 5.53 eV (8.9% of the mean size) in rev-vdW-DF2, 4.46 (7.1%) in r²SCAN+rVV10, 5.67 (9.1%) in optB88-vdW and 4.88 (7.8%) in RPBE. So rev-vdW-DF2 missed our pass mark (the same).", "Against 15 barriers of small molecules on Ru, Rh, Ir and NiAl, derived from measurements (three are those of functionals that match molecular beams, one of them RPBE), the mean absolute error was 0.41 eV (46% of the mean size) in rev-vdW-DF2, 0.50 (55%) in r²SCAN+rVV10, 0.35 (39%) in optB88-vdW and 0.16 (18%) in RPBE. On average rev-vdW-DF2 put the 7 from the gas 0.56 eV (77%) too low, the 5 splittings on the surface 0.29 eV (31%) too low and the 3 recombinations 0.28 eV (22%) too high. In rev-vdW-DF2, 29 differences between them of over 0.2 eV (0.87 on average) were 58% off, and 86% had the right sign. So rev-vdW-DF2 missed our pass mark (0.2 eV and 25%, with differences under 50% off and 85% right in sign). RPBE met it. Trends between faces are barely tested. No measured case had a halogen, a precursor or a large ligand, or was on Mo or a silicide.", "Against 9 binding energies of H, O and small molecules on Ru, Rh and Ir, derived from measurements, the mean absolute error was 0.33 eV (29% of the mean size) in rev-vdW-DF2, 0.49 (43%) in r²SCAN+rVV10, 0.33 (29%) in optB88-vdW and 0.29 (25%) in RPBE. In rev-vdW-DF2, all of them were too strong. RPBE's error is mostly that of NH₃ and two alkanes, which it binds too weakly or not at all. In rev-vdW-DF2, 7 differences between them of over 0.2 eV (0.61 on average) were 25% off, and 100% had the right sign. So rev-vdW-DF2 missed our pass mark (0.2 eV and 25%, with differences under 50% off and 85% right in sign). Trends between faces are barely tested. No measured case had a halogen, a precursor or a large ligand, or was on Mo or a compound."], "this_network": {"fragments": 20, "steps": {"with a saddle": 17, "with no saddle on their lowest proposed path": 2, "with an estimated top": 3, "dropped, since a fragment of theirs falls apart by itself": 2, "left out for want of a value": 2}, "layers": 4, "left_out": ["MoCl* + H* → Mo* + HCl*", "BH3* + Cl* → BH2* + HCl*"]}, "how_steps_are_given": "Each functional's list is the reaction energy and the barrier (electronic, in eV), and log10 of the rate constant per second at 200, 300 and 400 °C. All are for the bare face, and count from reactants that lie apart, so crowding changes them. A rate is the constant times each reactant's coverage, and a landing's is for one site at its dose's pressure. The bonds and the prefactor are rev-vdW-DF2's, and the prefactor goes with the electronic barrier at 300 °C. The lists of fastest steps rank only scissions, chosen transfers and desorption, and not additions or most other reverse steps, which may be faster.", "cycle": {"simulation": "rev-vdW-DF2's at 350 °C", "outcome": "self-limited growth", "its last cycle's balance for each Mo atom, to two figures, without traces but with side reactions, which an endless supply of gas can make huge": "MoCl4(g) + 0.61 B2H6(g) + 0.13 BH3(g) → Mo(s) + 1.3 BCl3(g) + 2 H2(g)", "route": "One closed route along that cycle's net flows, for one unit of Mo. Others run beside it, so its net reaction needn't be the balance.", "net": {"reaction": "MoCl4(g) + 2/3 B2H6(g) → Mo(s) + 4/3 BCl3(g) + 2 H2(g)", "electronic energy, and free energy at 200, 300 and 400 °C with each gas at 1 bar, in eV": {"rev-vdW-DF2": [-1.39, -2.38, -2.54, -2.7], "r²SCAN+rVV10": [-0.95, -1.94, -2.1, -2.26], "optB88-vdW": [-1.15, -2.14, -2.3, -2.46], "RPBE": [-0.86, -1.86, -2.01, -2.18]}, "agreement": "The functionals agree on the sign at 300 °C, where they differ by up to 0.53 eV, or 24% of its mean size.", "by_other_methods": {"about": "Enthalpy at 298 K, partly from measurement. The gases and the solid's free atoms are in each method, in Gaussians, with rev-vdW-DF2's vibrations. The atoms condense by their elements' measured enthalpies of sublimation (CRC Handbook, 2000), and a compound forms from its elements in rev-vdW-DF2. It has no spin–orbit coupling, whose lowering of a heavy atom would put deposition further downhill. No rate or simulation uses it. Against the tabulated enthalpies of 12 reductions of gaseous halides and oxides by H₂, the mean absolute error was 0.46 eV (20% of the mean size) in ωB97M-V, 0.55 (23%) in ωB97M(2) and 0.35 (15%) in CCSD(T). So ωB97M-V missed our pass mark (0.5 eV and 15%). On the 26 reactions by which the slabs' methods were checked, the mean absolute error was 0.72 eV (21% of the mean size) in ωB97M-V, 0.85 (25%) in ωB97M(2) and 0.32 (9.4%) in CCSD(T). On the 3 that burn ligands, the mean absolute error was 1.68 eV (2.7% of the mean size) in ωB97M-V, 1.68 (2.7%) in ωB97M(2) and 0.32 (2.1%) in CCSD(T) (on the 1 that gave a value). No scored case had Rh or Ir.", "enthalpy_at_25_°C_eV": {"CCSD(T)": -2.54, "ωB97M-V": -2.48, "ωB97M(2)": -2.24}}}, "doses": [{"dose": "MoCl4", "sum": "MoCl4(g) + 4/3 B* → Mo(s) + 4/3 BCl3(g)", "steps": [{"step": "MoCl4(g) → MoCl4*", "rev-vdW-DF2": [-5.74, 0.0, 3.7, 3.7, 3.6], "r²SCAN+rVV10": [-5.91, 0.0, 3.7, 3.7, 3.6], "optB88-vdW": [-5.64, 0.0, 3.7, 3.7, 3.6], "RPBE": [-3.59, 0.0, 3.7, 3.7, 3.6]}, {"step": "MoCl4* → MoCl2* + 2 Cl*, with no saddle by assumption", "note": "Many starts of MoCl4* fell apart as they relaxed on the learned potential PET-MAD, so the simulation lets it split and rejoin with no saddle, beside any path that has one. DFT didn't test that.", "reaction_energy_eV": {"rev-vdW-DF2": -0.99, "r²SCAN+rVV10": -0.95, "optB88-vdW": -0.99, "RPBE": -1.17}}, {"step": "MoCl2* → MoCl* + Cl*", "rev-vdW-DF2": [0.04, 0.38, 8.8, 9.5, 10.0], "r²SCAN+rVV10": [-0.01, 0.35, 9.1, 9.8, 10.2], "optB88-vdW": [0.06, 0.4, 8.6, 9.3, 9.9], "RPBE": [0.11, 0.49, 7.7, 8.6, 9.2], "bonds_at_the_saddle": "Mo–Cl 2.88 Å", "log10_prefactor": 12.8}, {"step": "MoCl* → Mo* + Cl*", "rev-vdW-DF2": [-0.3, 0.09, 11.7, 11.9, 12.0], "r²SCAN+rVV10": [-0.32, 0.08, 11.8, 12.0, 12.1], "optB88-vdW": [-0.28, 0.09, 11.7, 11.9, 12.0], "RPBE": [-0.19, 0.14, 11.2, 11.5, 11.6], "bonds_at_the_saddle": "Mo–Cl 2.72 Å", "log10_prefactor": 12.7}, {"step": "Cl* + B* → BCl*", "times": "4/3", "rev-vdW-DF2": [0.71, 1.08, 1.5, 3.5, 4.9], "r²SCAN+rVV10": [0.87, 1.18, 0.4, 2.6, 4.2], "optB88-vdW": [0.68, 1.11, 1.2, 3.3, 4.7], "RPBE": [0.43, 1.07, 1.7, 3.6, 5.0], "bonds_at_the_saddle": "B–Cl 2.20 Å", "log10_prefactor": 13.0}, {"step": "BCl* + Cl* → BCl2*", "times": "4/3", "rev-vdW-DF2": [1.14, 1.2, -0.2, 2.0, 3.5], "r²SCAN+rVV10": [1.24, 1.3, -1.3, 1.1, 2.8], "optB88-vdW": [1.17, 1.22, -0.5, 1.8, 3.4], "RPBE": [1.27, 1.33, -1.6, 0.9, 2.6], "bonds_at_the_saddle": "B–Cl 2.18 Å", "log10_prefactor": 12.5}, {"step": "BCl2* + Cl* → BCl3*", "times": "4/3", "rev-vdW-DF2": [0.98, 1.06, 1.7, 3.7, 5.1], "r²SCAN+rVV10": [1.07, 1.15, 0.8, 2.9, 4.4], "optB88-vdW": [0.96, 1.04, 2.0, 3.9, 5.2], "RPBE": [0.86, 0.97, 2.7, 4.5, 5.8], "bonds_at_the_saddle": "Cl–B 2.14 Å", "log10_prefactor": 13.0}, {"step": "BCl3* → BCl3(g)", "times": "4/3", "rev-vdW-DF2": [2.15, 2.15, -5.8, -1.9, 0.7], "r²SCAN+rVV10": [2.38, 2.38, -8.2, -4.0, -1.0], "optB88-vdW": [2.1, 2.1, -5.2, -1.5, 1.1], "RPBE": [0.96, 0.96, 6.9, 8.5, 9.6], "log10_prefactor": 17.0}, {"step": "Mo* → Mo(s)", "reaction_energy_eV": {"rev-vdW-DF2": -1.12, "r²SCAN+rVV10": -1.18, "optB88-vdW": -1.03, "RPBE": -0.99}}]}, {"dose": "B2H6", "sum": "2/3 B2H6(g) → 2 H2(g) + 4/3 B*", "steps": [{"step": "B2H6(g) → 2 BH3*", "times": "2/3", "rev-vdW-DF2": [-3.9, 0.0, 5.2, 5.1, 5.1], "r²SCAN+rVV10": [-4.21, 0.0, 5.2, 5.1, 5.1], "optB88-vdW": [-3.69, 0.0, 5.2, 5.1, 5.1], "RPBE": [-2.94, 0.0, 5.2, 5.1, 5.1]}, {"step": "BH3* → BH2* + H*", "times": "4/3", "rev-vdW-DF2": [-0.2, 0.4, 10.1, 10.7, 11.2], "r²SCAN+rVV10": [-0.29, 0.36, 10.5, 11.1, 11.5], "optB88-vdW": [-0.17, 0.42, 9.8, 10.5, 11.0], "RPBE": [-0.19, 0.35, 10.6, 11.1, 11.5], "bonds_at_the_saddle": "B–H 1.78 Å", "log10_prefactor": 14.2}, {"step": "BH2* → BH* + H*", "times": "4/3", "rev-vdW-DF2": [0.1, 0.41, 9.3, 10.0, 10.5], "r²SCAN+rVV10": [0.04, 0.4, 9.4, 10.1, 10.5], "optB88-vdW": [0.12, 0.42, 9.2, 9.9, 10.4], "RPBE": [0.12, 0.38, 9.6, 10.3, 10.7], "bonds_at_the_saddle": "B–H 1.79 Å", "log10_prefactor": 13.6}, {"step": "BH* → B* + H*", "times": "4/3", "rev-vdW-DF2": [-0.02, 0.42, 8.9, 9.6, 10.1], "r²SCAN+rVV10": [-0.08, 0.39, 9.2, 9.9, 10.3], "optB88-vdW": [0.0, 0.47, 8.4, 9.2, 9.7], "RPBE": [0.01, 0.44, 8.7, 9.4, 9.9], "bonds_at_the_saddle": "B–H 1.79 Å", "log10_prefactor": 13.3}, {"step": "2 H* → H2*, with no saddle by assumption", "times": "2", "note": "Many starts of H2* fell apart as they relaxed on the learned potential PET-MAD, so the simulation lets it split and rejoin with no saddle, beside any path that has one. DFT didn't test that.", "reaction_energy_eV": {"rev-vdW-DF2": 1.01, "r²SCAN+rVV10": 1.13, "optB88-vdW": 0.99, "RPBE": 0.95}}, {"step": "H2* → H2(g)", "times": "2", "rev-vdW-DF2": [0.4, 0.4, 10.5, 11.1, 11.6], "r²SCAN+rVV10": [0.49, 0.49, 9.5, 10.3, 10.9], "optB88-vdW": [0.35, 0.35, 11.0, 11.6, 11.9], "RPBE": [0.21, 0.21, 12.6, 12.8, 13.0], "log10_prefactor": 14.7}]}]}, "competing_reactions": {"fastest_steps_of_each_reactant_and_ligand": {"MoCl4*": [{"step": "MoCl4* → MoCl2* + 2 Cl*, with no saddle by assumption", "values": "as above"}, {"step": "MoCl4* → MoCl3* + Cl*", "rev-vdW-DF2": [0.23, 0.23, 10.5, 11.0, 11.2], "r²SCAN+rVV10": [0.25, 0.25, 10.2, 10.8, 11.1], "optB88-vdW": [0.23, 0.23, 10.4, 10.9, 11.2], "RPBE": [0.02, 0.16, 10.8, 11.0, 11.3], "bonds_at_the_saddle": "Mo–Cl 3.28 Å", "log10_prefactor": 13.0}, {"step": "MoCl4* + B* → MoCl3* + BCl*", "note": "In DFT further bonds parted beyond its top.", "rev-vdW-DF2": [0.94, 0.99, 2.7, 4.5, 5.8], "r²SCAN+rVV10": [1.12, 1.12, 1.6, 3.6, 5.0], "optB88-vdW": [0.92, 1.01, 2.4, 4.3, 5.6], "RPBE": [0.46, 0.92, 3.5, 5.2, 6.4], "bonds_at_the_saddle": "Mo–Cl 3.39 Å, Cl–B 1.85 Å", "log10_prefactor": 13.2}, {"step": "MoCl4* → MoCl4(g)", "rev-vdW-DF2": [5.74, 5.74, -42.1, -31.6, -24.3], "r²SCAN+rVV10": [5.91, 5.91, -43.9, -33.1, -25.5], "optB88-vdW": [5.64, 5.64, -41.0, -30.7, -23.5], "RPBE": [3.59, 3.59, -19.2, -12.7, -8.2], "log10_prefactor": 18.9}], "BH3*": [{"step": "BH3* → BH2* + H*", "values": "as above"}, {"step": "BH3* → BH3(g)", "rev-vdW-DF2": [2.97, 2.97, -14.5, -9.0, -5.2], "r²SCAN+rVV10": [3.18, 3.18, -16.7, -10.9, -6.8], "optB88-vdW": [2.81, 2.81, -12.8, -7.6, -4.0], "RPBE": [2.44, 2.44, -8.8, -4.4, -1.3], "log10_prefactor": 17.1}]}, "the_precursor_alone": {"about": "One dose and purge of the precursor on the clean face at 400 °C, in rev-vdW-DF2's simulation.", "gases_given_off_less_taken_up_per_nm2": {"MoCl4(g)": -2.7, "MoCl3(g)": 0.22}, "left_on_each_nm2": {"Cl*": 10}, "doubt": "For its gases to leave at 400 °C, the model's crowding has to weaken their binding: MoCl3's by at least 2.3 eV. On a real face they may stay, or react in another way.", "one_of_its_routes": "MoCl4(g) → Mo(s) + 4 Cl*", "steps": [{"step": "MoCl4(g) → MoCl4*", "values": "as above"}, {"step": "MoCl4* → MoCl2* + 2 Cl*, with no saddle by assumption", "values": "as above"}, {"step": "MoCl2* → MoCl* + Cl*", "values": "as above"}, {"step": "MoCl* → Mo* + Cl*", "values": "as above"}, {"step": "Mo* → Mo(s)", "values": "as above"}]}, "by_thermodynamics": {"about": "Each reactant's most favourable overall reaction by itself or with the film, whatever its rate, among the calculated solids and this network's gases, by rev-vdW-DF2's free energy at 300 °C.", "MoCl4": {"reaction": "Mo(s) + MoCl4(g) → 2 MoCl2(s)", "electronic energy, and free energy at 200, 300 and 400 °C with each gas at 1 bar, in eV": {"rev-vdW-DF2": [-2.56, -1.34, -1.11, -0.87], "r²SCAN+rVV10": [-2.52, -1.3, -1.07, -0.83], "optB88-vdW": [-2.7, -1.48, -1.25, -1.01], "RPBE": [-1.09, 0.12, 0.36, 0.59]}, "agreement": "The functionals disagree on the sign at 300 °C, where they differ by up to 1.61 eV, or 170% of its mean size."}, "B2H6": {"reaction": "2 Mo(s) + B2H6(g) → 2 MoB(s) + 3 H2(g)", "electronic energy, and free energy at 200, 300 and 400 °C with each gas at 1 bar, in eV": {"rev-vdW-DF2": [-2.15, -3.48, -3.68, -3.89], "r²SCAN+rVV10": [-2.09, -3.41, -3.61, -3.82], "optB88-vdW": [-1.77, -3.1, -3.3, -3.51], "RPBE": [-1.76, -3.09, -3.29, -3.5]}, "agreement": "The functionals agree on the sign at 300 °C, where they differ by up to 0.39 eV, or 11% of its mean size."}}, "decomposition_in_the_gas": {"method": "Single points in Gaussian bases in our DFT code, on PBE0-D3(BJ) structures, for the single steps that a search with the learned potential OrbMol-v2 found likeliest. Saddles have transition-state theory's rates, and bonds that break without one a ceiling, from rejoining at every collision. The rates are for 10 Pa of the vapour in 100 Pa of N2, and are forward ones alone, so less is lost where the products rejoin. Surfaces, chains and routes of several steps aren't counted, and can be far faster. Against 5 measured rates of silanes' and aluminium alkyls' eliminations at high pressure, the rates were off by a mean factor of 18.1 in ωB97M-V, 19.8 in PBE0-D3(BJ) and 86.0 in r²SCAN-D4. As free-energy barriers, in ωB97M-V, 8 differences between them of over 0.2 eV (0.68 on average) were 29% off, and 100% had the right sign. So ωB97M-V missed our pass mark (tenfold, with differences under 50% off and 85% right in sign). No transition metal's rate was checked, nor the slowing at low pressure. These rates aren't in the simulation.", "MoCl4": {"fastest_at_400_°C": "MoCl4 → MoCl3 + Cl", "log10 of a ceiling on the calculated channels' forward rate per second at 200, 300 and 400 °C": {"ωB97M-V": [-19.1, -13.3, -9.4], "PBE0-D3(BJ)": [-20.2, -14.2, -10.2], "r²SCAN-D4": [-22.6, -16.1, -11.7], "ωB97M(2)": [-20.0, -14.1, -10.0], "CCSD(T)": [-18.8, -13.1, -9.2]}}, "B2H6": {"fastest_at_400_°C": "BH3 → BH + H2", "doubts": ["These are the rates of the route through single BH3 alone, and neither the vapour's rate nor a ceiling on it: at 300 °C it's mostly oligomers, which may decompose far faster by themselves.", "The splitting of B2H6 isn't counted as decomposition. In ωB97M-V, under 0.1% of the formula units in 10 Pa are single BH3 at 100 °C, and 12.3% at 400 °C. The total lacks their reactions with each other, and the oligomers' own channels."], "log10 of the calculated channels' forward rate per second at 200, 300 and 400 °C": {"ωB97M-V": [-31.9, -23.5, -17.6], "PBE0-D3(BJ)": [-34.6, -25.7, -19.4], "r²SCAN-D4": [-33.9, -25.1, -19.0], "ωB97M(2)": [-32.9, -24.3, -18.2], "CCSD(T)": [-30.6, -22.4, -16.6]}}}}, "simulated_growth": {"about": "Simulated every 25 °C. Growth is the metal's atoms a nm² in the last cycle, and counts from 0.15. It's unlimited, as in chemical vapour deposition, if it's over 30 or if a dose of the precursor by itself still deposits over a quarter as much after 200 to 1,900 s of it, on the shared steps, which lack any traps or routes that this cycle's add. That deposit may then still be changing, by tenfold or more. What one reactant deposits otherwise is named at about that share, and etching is a net loss of the metal. Such rates assume an endless supply of gas. Self-limited growth needn't be saturated, since the cycle may clear the residues that stop a reactant by itself. A window is where growth is self-limited, the metal's share of the deposit is within 9 at.% of the film's, the precursor doesn't go on depositing with its residues, and no foreign solid is named. One is named only if it's favoured at the end of every dose (in unlimited growth, of the precursor's), among the elements and the incomplete set of compounds, nearly all binary, that were calculated. The face also has to hold over one atom a nm² of each of its foreign elements, even if only in whole ligands, so a solid may be favoured within a window too. Of several, the one that gains most for each of its atoms is named, though another may be more stable. All four functionals put every checked deposition from a halide, a carbonyl or RuO4 too far uphill, by about half of its enthalpy's mean size, so a lack of growth, or etching, may be false even where they agree.", "doubt": "MoCl3 leaves as fast as its vapour pressure in the model allows at 350 °C in rev-vdW-DF2; 350 to 400 °C in r²SCAN+rVV10; 375 °C in optB88-vdW. That rate is an upper bound, and the pressure can be several powers of ten off, so any etching, onset or end of growth there is unsure.", "rev-vdW-DF2": {"°C": [100, 150, 200, 250, 300, 350, 400], "Mo from the precursor alone": [0, 0, 0.0066, 0.013, 0, 0, 0], "at_75_°C_where_the_cycles_give_no_growth": {"left_on_each_nm2": {"B*": 16, "H*": 13, "BCl*": 6.2}, "most_limiting_step": "None was found within a few cycles, but making BCl2* + Cl* → BCl3* ten times faster both ways helps later. Over the last 20 of 200 more cycles the mean growth is 0.025 with that haste, and 0.015 without. No other step was followed so long."}}, "r²SCAN+rVV10": {"outcomes": {"50 to 125 °C": "no growth of Mo, with solid MoB2 favoured", "150 to 350 °C": "self-limited growth, with solid MoB favoured", "375 to 650 °C": "self-limited growth"}, "°C": [100, 150, 200, 250, 300, 350, 400], "Mo in a cycle": [0.0079, 18, 19], "Mo from the precursor alone": [0, 0, 0, 0.029, 0.0061, 0, 0], "at_125_°C_where_the_cycles_give_no_growth": {"left_on_each_nm2": {"B*": 16, "H*": 14, "BCl*": 6.9, "MoCl4*": 3.2}, "most_limiting_step": "BCl2* + Cl* → BCl3*, in the dose and purge of B2H6. Its barrier on the bare face is 1.15 eV. Made ten times faster both ways, it raises the growth a few cycles later from 0.11 to 0.22, the most of 7 tried that pile up no residue. Over the last 20 of 200 more cycles the mean growth is 0.23 with that haste, and 0.11 without."}}, "optB88-vdW": {"outcomes": {"50 to 75 °C": "no growth of Mo, with solid MoB2 favoured", "100 to 175 °C": "self-limited growth, with solid MoB2 favoured", "200 to 250 °C": "self-limited growth, with solid MoB favoured", "275 to 650 °C": "self-limited growth"}, "°C": [100, 150, 200, 250, 300, 350, 400], "Mo in a cycle": [16, 19, 19, 19], "Mo from the precursor alone": [0, 0, 0.0062, 0.011, 0, 0, 0], "at_75_°C_where_the_cycles_give_no_growth": {"left_on_each_nm2": {"B*": 14, "BCl*": 8.7}, "most_limiting_step": "BCl2* + Cl* → BCl3*, in the dose and purge of B2H6. Its barrier on the bare face is 1.04 eV. Made ten times faster both ways, it raises the growth a few cycles later from 0.019 to 0.029, the most of 1 tried that pile up no residue. Over the last 20 of 200 more cycles the mean growth is 0.029 with that haste, and 0.017 without."}}, "RPBE": {"outcomes": {"50 °C": "no growth of Mo, with solid MoB favoured", "75 to 150 °C": "self-limited growth, with solid MoB favoured", "175 to 475 °C": "self-limited growth", "500 to 650 °C": "etching"}, "°C": [100, 150, 200, 250, 300, 350, 400], "Mo in a cycle": [17, 18, 18, 18, 19, 17], "Mo from the precursor alone": [0, 0, 0, 0, 0, -0.083, -1.9], "at_50_°C_where_the_cycles_give_no_growth": {"left_on_each_nm2": {"B*": 23, "H*": 7.3, "Cl*": 7.2, "BCl*": 0.1}}}, "rev-vdW-DF2, if every adsorbate crowds every other": {"50 °C": "no growth of Mo, with solid MoB favoured", "75 °C": "no growth of Mo, with solid MoB2 favoured", "100 to 225 °C": "no growth of Mo, with solid MoB favoured", "250 to 325 °C": "no growth of Mo, with solid MoB2 favoured", "350 °C": "self-limited growth", "375 to 400 °C": "no growth of Mo, with solid MoB2 favoured", "425 °C": "self-limited growth", "450 to 650 °C": "no growth of Mo, with solid MoB2 favoured"}, "rev-vdW-DF2, if a metal atom can join or leave the film with one halogen, as at a kink": {"50 to 75 °C": "no growth of Mo, with solid MoB2 favoured", "100 °C": "self-limited growth, with solid MoB2 favoured", "125 °C": "self-limited growth, with solid MoB favoured", "150 °C": "self-limited growth, with solid MoB2 favoured", "175 to 250 °C": "self-limited growth, with solid MoB favoured", "275 to 650 °C": "self-limited growth"}}, "one_simulated_cycle": {"about": "Cycle 3 of rev-vdW-DF2's simulation at 350 °C, on each nm². Only the largest amounts are given.", "doses": [{"dose": "MoCl4", "gases_given_off_less_taken_up": {"BCl3(g)": 24, "MoCl4(g)": -19, "MoCl3(g)": 0.078}, "left_after_its_purge": {"Cl*": 9.2, "BCl3*": 0.055}}, {"dose": "B2H6", "gases_given_off_less_taken_up": {"H2(g)": 38, "B2H6(g)": -12, "BH3(g)": -2.4, "BCl3(g)": 0.82, "BHCl2(g)": 0.57, "BH2Cl(g)": 0.039}, "left_after_its_purge": {"B*": 24, "Cl*": 5.8}}]}, "simulated_window_up_to_400_°C": {"rev-vdW-DF2": "300 to 400 °C", "r²SCAN+rVV10": "375 to 400 °C", "optB88-vdW": "275 to 400 °C", "RPBE": "175 to 400 °C", "agreement": "All have one, and share 375 to 400 °C.", "rev-vdW-DF2, if every adsorbate crowds every other": "350 °C", "rev-vdW-DF2, if the steps whose tops weren't found have no barrier": "300 to 400 °C", "rev-vdW-DF2, if a metal atom can join or leave the film with one halogen, as at a kink": "275 to 400 °C", "caveat": "Within rev-vdW-DF2's window, a long dose of the precursor by itself favours solid MoCl2. It might go on decomposing on that solid, which the model can't show, so a real window may end far lower.", "solids_within_a_cycle": "At 350 °C rev-vdW-DF2 favours solid B after B2H6, by 2.55 eV an atom. The model keeps such atoms on top, for another dose to remove, so a real film may be less pure, or that solid.", "self-limited growth, without the window's other conditions": {"rev-vdW-DF2": "100 to 400 °C", "r²SCAN+rVV10": "150 to 400 °C", "optB88-vdW": "100 to 400 °C", "RPBE": "75 to 400 °C"}}}